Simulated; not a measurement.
{"formula": "Sc2GaF9", "space_group": "P-3m1", "property": "large polarons", "method": {"name": "r²SCAN, by Fröhlich's model and Feynman's solution of it, from the band masses, the Born charges and the vibrations at Γ", "program": "dft", "known_error": "In our tests on six simple semiconductors and halides, the electrons' coupling lay within 20% of the value that follows from measurements in five (listed by Devreese, arXiv:cond-mat/0004497) and was half of it in CuCl (whose measured phonon we took from memory), and holes, edges of d or f bands and compounds of Pb, Bi or Po weren't tested."}, "notes": ["Masses are in electron masses, at the polar phonons' energy from each band edge, and α is the Fröhlich coupling. The model leaves out short-range forces, which can trap a carrier whatever its α.", "The remaining notes are on the crystal's structure and ground state.", "The gap of a halide in r²SCAN is typically 25 to 35% too narrow, by our tests."], "values": {"electron_frohlich_coupling": 13.4, "electron_polaron_binding_meV": null, "electron_polaron_mass_m_e": null, "hole_frohlich_coupling": 10.3, "hole_polaron_binding_meV": null, "hole_polaron_mass_m_e": null, "mean_longitudinal_polar_phonon_meV": 64}, "structure": {"cell": {"a": 5.568, "c": 6.831}, "sites": [["Sc", "2d", "1/3", "2/3", 0.3244], ["Ga", "1a", 0, 0, 0], ["F", "3f", 0.5, 0, 0.5], ["F", "6i", 0.1603, 0.8397, 0.1582]], "relaxed_in": "r²SCAN", "starting_structure": "a calculated one, made by putting other elements into a structure from the Materials Project or the Crystallography Open Database and relaxing it with the learned potential PET-OMat"}, "ground_state": {"method": "r²SCAN", "program": "dft", "energy_above_hull_meV_per_atom": 5, "magnetic_order": "none"}, "notes_on_the_results": {"notes": ["ε∞ is 2.10 and ε₀ is 6.74, and 1/ε∞ − 1/ε₀, as a mean over directions, is 0.327. The longitudinal polar modes that screen most lie between 35 and 85 meV.", "Electrons, at Γ: the conductivity mass is 6.3, and α uses ⟨√m⟩² = 7.5, over 3 bands. Summed over the polar modes, α is 13.39, and with a mean phonon of 64 meV the length √(ħ/2mω) is 2.8 Å. The polaron is bound by 1390 meV, and its mass is 5500. With the band's anisotropy, the coupling is taken to add to the polaron's mass as α = 15.35 would in a round band. The bands' mixing, which is left out, would make the polaron heavier. By direction and band, the masses run from about 2.3 to 22 or more, so one mass stands for them only roughly. The polaron's binding and mass count as no value, since so strongly coupled a carrier may well trap itself and hop, which a large polaron's model doesn't describe. At 0.80 Å⁻¹ from this edge the band is still within 0.04 eV of it, where even the heaviest fitted mass would put it 0.11 eV away. So the band is flatter along that way than the model takes it to be, or has another valley there, and these carriers' values are rough.", "Holes, at A: the conductivity mass is 4.0, and α uses ⟨√m⟩² = 4.4, over 3 bands. Summed over the polar modes, α is 10.26, and with a mean phonon of 64 meV the length √(ħ/2mω) is 3.7 Å. The polaron is bound by 894 meV, and its mass is 590. The bands' mixing, which is left out, would make the polaron heavier. By direction and band, the masses run from about 2.2 to 32 or more, so one mass stands for them only roughly. The polaron's binding and mass count as no value, since so strongly coupled a carrier may well trap itself and hop, which a large polaron's model doesn't describe. At 0.80 Å⁻¹ from this edge the band is still within 0.01 eV of it, where even the heaviest fitted mass would put it 0.08 eV away. So the band is flatter along that way than the model takes it to be, or has another valley there, and these carriers' values are rough."]}, "run_times": {"this_property": ["r²SCAN DFPT Γ-point phonons, permittivity and Born charges with their ground state (12 atoms, 4×4×4 k-mesh, further k-points of its own for the field's response): 43 s on 16 vCPUs (Intel Xeon).", "r²SCAN single point with band energies, 2 runs (12 atoms, 4×4×4 k-mesh, bands at 56 k-points): 20 to 21 s each on 4 vCPUs (Intel Xeon).", "Together these used 14 vCPU-minutes."]}}